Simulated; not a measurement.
{"formula": "Gd4B3C4", "space_group": "P2/m", "property": "surface energy and work function", "of": {"face": "(0 0 1)", "terminations": ["Gd, with C at 0.17 Å beneath it as cut", "C, with Gd at 0.22 Å beneath it as cut"]}, "method": {"name": "r²SCAN on a slab", "program": "dft", "known_error": "In our r²SCAN tests on four faces of Fe and Ni, work functions were 0.25 to 1.0 eV too low, and Fe's mean surface energy matched measurement; other magnets' are untested."}, "notes": ["The slab was started in the crystal's magnetic order, and no other was tried at the face.", "The surface stress is rough: in our test on one face of a metal, it went from 0.8 to 1.9 N/m with the mesh and the thickness.", "The moments are sizes, for each element's outermost atoms, however deep those lie. Each is within a sphere whose radius is about 0.4 of its atom's shortest bond, so a change in that bond at the face changes the value by that alone.", "The cut breaks 29.9 Gd–Gd (3.60 to 3.61 Å) and 15.0 Gd–C (2.29 to 2.68 Å) bonds per nm², for the two new faces together.", "The slab's two sides differ, so its energy and stress are their means, and any pair of numbers is in the order of the terminations.", "The slab is bare and stoichiometric. A learned potential (PET-OMat, with Tb for Gd) chose its cut and starting positions, from which r²SCAN relaxed it, with its middle held. A reconstruction may have been missed, and no other thickness was tried.", "The remaining notes are on the crystal's structure and ground state.", "r²SCAN can choose the wrong magnetic order in a metal."], "caution": "The crystal's structure or ground state is in some doubt; see the notes after the results.", "values": {"mean_surface_energy_J_per_m2": 1.59, "work_function_eV": [2.89, 3.32], "mean_tensile_surface_stress_averaged_over_directions_N_per_m": 3.1, "outer_atoms_move_out_from_slab_middle_A": [{"Gd": 0.13}, {"C": 0.06}], "moment_within_spheres_of_topmost_atoms_μB": [{"Gd": 7.07}, {"Gd": 6.96}], "their_moment_within_spheres_in_the_crystal_μB": [{"Gd": 6.87}, {"Gd": 6.96}]}, "structure": {"cell": {"a": 3.651, "b": 3.66, "c": 11.967, "beta": 97.18}, "sites": [["Gd", "2m", 0.2384, 0, 0.3466], ["Gd", "2n", 0.3522, 0.5, 0.8648], ["B", "1a", 0, 0, 0], ["B", "2n", 0.1788, 0.5, 0.5492], ["C", "2m", 0.1349, 0, 0.1208], ["C", "2n", 0.2676, 0.5, 0.6718]], "relaxed_in": "r²SCAN", "starting_structure": "a measured one from the Crystallography Open Database", "slab": {"atoms": 22, "thickness_A": 23.7, "surface_cell": {"a": 3.65, "b": 3.66, "gamma": 90.0}}}, "ground_state": {"method": "r²SCAN", "program": "dft", "energy_above_hull_meV_per_atom": 5, "magnetic_order": "antiferromagnetic", "kind_of_order_is_decided_in_this_method": false}, "notes_on_the_results": {"notes": ["The remaining notes are on the crystal's structure and ground state.", "The crystal's relaxation began in space group P-1 with 11 atoms in the primitive cell, and ended within 0.03 Å of the higher symmetry of space group P2/m.", "The magnetic order is undecided, since the lowest states are too close to rank with confidence."]}, "run_times": {"this_property": ["The learned potential PET-OMat, first guess at the structure, which DFT may not use (22 atoms): 11 s on 4 vCPUs (AMD EPYC).", "The learned potential PET-OMat, screening and relaxations of candidate slabs, 4 runs: from 89 s (at most 96 atoms, 1 face) to 9.6 min (at most 96 atoms, 13 faces) on 16 vCPUs (AMD EPYC), summing to 17 min.", "r²SCAN relaxation in a fixed cell, 3 runs (spin-polarised, cell with vacuum): from 2.5 min (22 atoms, 100 k-points, 8 steps) to 10 min (66 atoms, 20 k-points, 7 steps) on 16 vCPUs (AMD EPYC), summing to 19 min.", "r²SCAN single point, 6 runs (spin-polarised): from 88 s (22 atoms, 858 k-points) to 13 min (66 atoms, 45 k-points, cell with vacuum) on 16 vCPUs (AMD EPYC), summing to 29 min.", "Together these used 17 vCPU-hours.", "These runs were for 3 cuts of its faces together."]}}